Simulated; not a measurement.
{"formula": "TlAc2InO6", "space_group": "P2_1/c", "property": "orbital make-up of the electronic states", "method": {"name": "r²SCAN, with Löwdin's projections of the states", "program": "our DFT code", "known_error": "In our tests on 61 crystals, our DFT code and VASP agreed within 0.05 eV on a centre and 1 point on a share nine times in ten, but another choice of orbitals often changes a share by 10 to 60% of itself, and typically moves a centre by 0.1 eV, or by 0.3 for an early metal's d and 0.7 for a metal's p."}, "notes": ["Our DFT code projects the states on free atoms' orbitals, made orthogonal by Löwdin's method, and our own script averages over energy, so counts and shares are approximate.", "A shell's centre is the mean energy of the middle 80% of its filled states, over all its element's atoms, and its marks are the means around their 10% and 90% points. Its count includes its share of the bonds, so a formally empty shell has one too.", "What a shell has below the lowest energy that is counted, as in the 2s bands of N, O and F, is left out, so its count can be short.", "Energies are from the valence-band top, and states are counted down to −12 eV, or −17 for Tl 6s and In 5s. A shell may have gaps between its marks, so its centre is a mean and needn't be a level. Weight in a distant band can pull a mark far out, and the centre too.", "The shares of the highest filled and the lowest empty state are means over any states that are degenerate with them. Those within 0.3 eV can differ, since a flatter band nearby can outweigh that state.", "The rest of the states lies in shells that aren't named, such as most elements' outer s, or in no orbital, as between the atoms. Most metals' empty p shells aren't projected on, so their neighbours' counts and shares take in part of that weight.", "The d shell of Ac is wide enough to take in part of the neighbours' states, so its weight in the filled states can be too high.", "The f shell of Ac is empty in the free atom, so its count is mixed in from other states, and its weight in the filled states depends much on the projection.", "These states are calculated without spin–orbit coupling, which would split In 5p and Tl 6p.", "The remaining notes are on the crystal's structure and ground state.", "The gap of an oxide of Zn, Cd, In or tetravalent Sn in r²SCAN is often half the real one."], "values": {"filled_shells": {"Tl 6s": {"electrons_per_atom": 0.7, "centre_eV": -5.45, "lower_mark_eV": -6.2, "upper_mark_eV": -3.1}, "Tl 6p": {"electrons_per_atom": 0.7, "centre_eV": -2.65, "lower_mark_eV": -4.0, "upper_mark_eV": -1.4}, "In 5s": {"electrons_per_atom": 0.5, "centre_eV": -4.64, "lower_mark_eV": -6.5, "upper_mark_eV": -2.6}, "In 5p": {"electrons_per_atom": 0.7, "centre_eV": -2.72, "lower_mark_eV": -4.3, "upper_mark_eV": -1.4}, "Ac 6d": {"electrons_per_atom": 1.1, "centre_eV": -2.3, "lower_mark_eV": -4.9, "upper_mark_eV": -1.0}, "Ac 5f": {"electrons_per_atom": 0.4, "centre_eV": -2.04, "lower_mark_eV": -5.4, "upper_mark_eV": -0.7}, "O 2p": {"electrons_per_atom": 4.8, "centre_eV": -1.65, "lower_mark_eV": -3.9, "upper_mark_eV": -0.5}}, "shares_within_0.3_eV_of_the_valence_band_top_percent": {"O 2p": 89, "Ac 5f": 1, "Ac 6d": 1, "the rest": 8}, "shares_within_0.3_eV_of_the_conduction_band_bottom_percent": {"O 2p": 31, "Tl 6s": 23, "In 5s": 11, "Ac 6d": 1, "In 5p": 1, "the rest": 33}, "shares_of_the_highest_filled_state_percent": {"O 2p": 91, "Ac 5f": 1, "the rest": 8}, "shares_of_the_lowest_empty_state_percent": {"O 2p": 30, "Tl 6s": 22, "In 5s": 11, "the rest": 37}}, "structure": {"cell": {"a": 5.916, "b": 6.133, "c": 10.323, "beta": 124.96}, "sites": [["Tl", "2a", 0, 0, 0], ["In", "2d", 0.5, 0, 0.5], ["Ac", "4e", 0.2355, 0.0537, 0.7496], ["O", "4e", 0.1492, 0.1943, 0.4454], ["O", "4e", 0.2493, 0.706, 0.4419], ["O", "4e", 0.3623, 0.0418, 0.2562]], "relaxed_in": "r²SCAN", "starting_structure": "a calculated one from the Alexandria database"}, "ground_state": {"method": "r²SCAN", "program": "our DFT code", "energy_above_hull_meV_per_atom": 3, "magnetic_order": "none"}, "run_times": {"this_property": ["Our DFT code, r²SCAN single point with density of states (20 atoms, 60 k-points, 630-point k-mesh for the density of states): 80 s on 16 vCPUs (Intel Xeon)."]}}